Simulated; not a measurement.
{"formula": "Ba2RhGa2", "space_group": "C2/m", "property": "relaxed structure and formation energy", "method": {"name": "r²SCAN", "program": "dft", "known_error": "On alloys and other crystals with few anions or none in our tests, it missed measured formation enthalpies by 0.05 eV per atom and volumes by 1.5% on average. Its competing phases and elements may have used any of our builds. Put on one zero, their energies agreed within 0.13 meV per atom in nine of ten, but about one magnetic run in fifty ended in another state."}, "notes": ["A learned potential took the relaxation's first steps, and DFT finished it. No distortion of lower symmetry was looked for, except any that an order of spins or orbitals brings, so the crystal may be unstable against one.", "The hull is built from a list of measured and predicted phases of these elements, in the same method. Most of those were relaxed by a learned potential and then loosely by DFT, which in a few left the potential's cell as it was.", "In our tests the cohesive energies of 22 transition metals missed by 0.4 eV per atom on average, and a compound carries its elements' errors in proportion.", "The states at the Fermi level are averaged over about 0.1 eV.", "A label such as Ba1 counts that element's sites, in the structure's order.", "The formation energy is relative to bcc Ba, fcc Rh and α-Ga.", "Our list of phases has no other structure of this formula, so none was compared."], "values": {"formation_energy_eV_per_atom": -0.503, "energy_above_hull_meV_per_atom": 84, "cohesive_energy_eV_per_atom": 3.54, "band_gap_eV": 0.0, "states_at_fermi_level_per_eV_per_atom": 0.62, "unenhanced_sommerfeld_coefficient_mJ_per_K2_per_mol_of_atoms": 1.46, "density_g_per_cm3": 5.96, "volume_Å3_per_atom": 28.8, "magnetic_order": "none", "dimensions_of_bonding": 3, "is_polar": false, "nearest_neighbours_Å": {"Rh–Ga": 2.52, "Ba–Ga": 3.31}, "neighbours": {"Ba1": "7 Ga (5 at 3.38 to 3.49 and 2 at 3.92 Å), 4 Rh (2 at 3.43, 1 at 3.74 and 1 at 4.00 Å) and 3 Ba (1 at 3.63 and 2 at 4.11 Å)", "Ba2": "6 Ga at 3.31 to 3.89 Å, 2 Rh at 3.33 Å and 8 Ba at 4.11 to 4.43 Å", "Rh": "4 Ga (2 at 2.52, 1 at 2.54 and 1 at 2.59 Å) and 5 Ba (2 at 3.33, 2 at 3.43 and 1 at 3.74 Å)", "Ga1": "3 Rh (2 at 2.52 and 1 at 2.54 Å), 2 Ga at 3.03 Å and 6 Ba (4 at 3.41 to 3.49 and 2 at 3.92 Å)", "Ga2": "1 Rh at 2.59 Å, 1 Ga at 2.94 Å (Rh–Ga–Ga 119°) and 7 Ba at 3.31 to 3.89 Å"}, "lowest_mixture_of_other_formulas": [{"formula": "BaRhGa", "space_group": "P4/nmm", "share_of_atoms": 0.6, "formation_energy_eV_per_atom": -0.653, "structure_is_from": "OQMD"}, {"formula": "Ba8Ga7", "space_group": "P2_13", "share_of_atoms": 0.231, "formation_energy_eV_per_atom": -0.468, "structure_is_from": "the Materials Project"}, {"formula": "Ba5Ga6", "space_group": "P6_3/mcm", "share_of_atoms": 0.169, "formation_energy_eV_per_atom": -0.515, "structure_is_from": "the Materials Project"}], "energy_above_that_mixture_meV_per_atom": 84}, "structure": {"cell": {"a": 12.779, "b": 4.343, "c": 11.741, "beta": 117.88}, "sites": [["Ba", "4i", 0.0079, 0, 0.1586], ["Ba", "4i", 0.1916, 0, 0.6179], ["Rh", "4i", 0.3025, 0, 0.1637], ["Ga", "4i", 0.2935, 0, 0.9427], ["Ga", "4i", 0.4986, 0, 0.6246]], "relaxed_in": "r²SCAN", "before_relaxation": {"source": "a calculated one from the Alexandria database", "space_group": "C2/m", "cell": {"a": 12.697, "b": 4.41, "c": 11.813, "beta": 117.54}, "sites": [["Ba", "4i", 0.0075, 0, 0.1599], ["Ba", "4i", 0.1926, 0, 0.6169], ["Rh", "4i", 0.3, 0, 0.1631], ["Ga", "4i", 0.2964, 0, 0.9428], ["Ga", "4i", 0.4993, 0, 0.6241]]}}, "notes_on_the_results": {"notes": ["No moments survive from a start with parallel spins. The first, coarse run had moments, which died in the relaxation."]}, "run_times": {"relaxation_and_ground_state": ["The learned potential PET-MAD, first guess at the structure, which DFT may not use (10 atoms): 18 s on 4 vCPUs (AMD EPYC).", "r²SCAN single point, 2 runs (10 atoms): 11 s (135 k-points, light settings) and 18 s (30 k-points, spin-polarised) on 4 vCPUs (AMD EPYC).", "r²SCAN single point, 2 runs (10 atoms): 12 s (135 k-points, spin-polarised, light settings) and 16 s (384 k-points) on 16 vCPUs (AMD EPYC).", "r²SCAN relaxation, 2 runs (10 atoms, 144 k-points, spin-polarised, 6 steps): 33 to 34 s each on 16 vCPUs (AMD EPYC).", "r²SCAN single point with band energies (10 atoms, 160 k-points, bands at 252 k-points): 17 s on 16 vCPUs (AMD EPYC).", "Together these used 33 vCPU-minutes."]}}